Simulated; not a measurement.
{"formula": "MgZnO2", "space_group": "I-42d", "property": "surface energy and band edges", "of": {"face": "(1 0 1)", "termination": "half a plane of O, with Mg at 0.51 Å, O at 1.01 Å and Zn at 1.53 Å beneath it as cut"}, "method": {"name": "r²SCAN on a slab, with HSE06 for the band edges that are marked so", "program": "dft", "known_error": "In our tests on ten faces, ionisation energies were on average 0.4 eV off in HSE06 and 0.8 in r²SCAN, and up to 1.1 and 1.7 too low (MgO), and seven faces' affinities 0.3 and 0.4 eV off on average, and up to 0.9 and 1.2; the surface energy is untested."}, "notes": ["The band edges are the crystal's own, and leave out the face's states in the gap.", "The cut leaves half of one plane on each side, and a face that ends in a whole plane can have very different values.", "The cut breaks 12.9 Mg–O (1.96 Å) and 4.3 Zn–O (1.98 Å) bonds per nm², for the two new faces together.", "The slab is bare and stoichiometric. A learned potential (PET-OMat) chose its cut and starting positions, from which r²SCAN relaxed it, with its middle held. A reconstruction may have been missed.", "The remaining notes are on the crystal's structure and ground state.", "The gap in r²SCAN is typically 20 to 30% too narrow, by our tests."], "caution": "Some of these results are doubtful; see the notes after them.", "values": {"surface_energy_J_per_m2": 1.83, "ionisation_energy_eV": 6.19, "electron_affinity_eV": 3.62, "ionisation_energy_hse06_eV": 7.01, "electron_affinity_hse06_eV": 3.25, "gap_at_face_eV": 2.17, "filled_surface_states_above_valence_top_eV": 0.4, "tensile_surface_stress_averaged_over_directions_N_per_m": 0.3, "outer_atoms_move_out_from_slab_middle_A": {"O": -0.21}}, "structure": {"cell": {"a": 4.541, "c": 9.161}, "sites": [["Mg", "4a", 0, 0, 0], ["Zn", "4b", 0, 0, 0.5], ["O", "8d", 0.2472, 0.25, 0.125]], "relaxed_in": "r²SCAN", "starting_structure": "a calculated one from the Alexandria database", "slab": {"atoms": 80, "thickness_A": 20.3, "surface_cell": {"a": 4.54, "b": 10.22, "gamma": 90.0}}}, "ground_state": {"method": "r²SCAN", "program": "dft", "energy_above_hull_meV_per_atom": 69, "magnetic_order": "none"}, "notes_on_the_results": {"notes": ["Relaxing forms new Mg–O bonds of 2.04 Å in place of severed ones.", "It moves Mg atoms by up to 1.9 Å, so the values are of a face that has rearranged, and may no longer end as it was cut.", "The remaining notes are on the crystal's structure and ground state.", "Another structure of this formula, one from the Materials Project in space group R-3m, lies 19 meV per atom below the crystal."]}, "run_times": {"this_property": ["The learned potential PET-OMat, first guess at the structure, which DFT may not use (8 atoms): 9 s on 4 vCPUs (AMD EPYC).", "The learned potential PET-OMat, screening and relaxations of candidate slabs, 3 runs (at most 128 atoms): from 32 s (1 face) to 7.6 min (13 faces) on 16 vCPUs (AMD EPYC), summing to 9.4 min.", "r²SCAN relaxation in a fixed cell, 6 runs (cell with vacuum): from 15 s (32 atoms, 9 k-points, 4 steps) to 57 s (88 atoms, 8 k-points, 5 steps) on 16 vCPUs (Intel Xeon), summing to 3.0 min.", "r²SCAN single point, 7 runs: from 7 s (8 atoms, 128 k-points) to 37 s (48 atoms, 6 k-points, cell with vacuum) on 4 vCPUs (Intel Xeon), summing to 2.4 min.", "r²SCAN single point, 5 runs (cell with vacuum): from 23 s (48 atoms, 16 k-points) to 60 s (88 atoms, 10 k-points) on 16 vCPUs (Intel Xeon), summing to 2.9 min.", "r²SCAN single point with band energies, 3 runs (cell with vacuum): from 56 s (48 atoms, 16 k-points, bands at 38 k-points) to 2.0 min (88 atoms, 10 k-points, bands at 18 k-points) on 16 vCPUs (Intel Xeon), summing to 4.6 min.", "r²SCAN single point with band energies, 2 runs (8 atoms, bands at 1 k-point): 4 s (75 k-points) and 5 s (5×5×5 k-mesh) on 4 vCPUs (Intel Xeon).", "HSE06 single point, 4 runs: from 9 s (8 atoms, 5×5×5 k-mesh) to 84 s (48 atoms, 6 k-points, cell with vacuum) on 16 vCPUs (Intel Xeon), summing to 3.6 min.", "Together these used 6.5 vCPU-hours.", "These runs were for 3 cuts of its faces together."]}}